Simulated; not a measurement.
{"formula": "NaSmP4O12", "space_group": "P2_1/c", "property": "relaxed structure and formation energy", "method": {"name": "r²SCAN", "program": "our DFT code", "known_error": "On compounds of trivalent lanthanides with 4f in the core in our tests, it missed measured volumes by 1.5% and five formation enthalpies by 0.1 eV per atom on average. Its competing phases and elements may have used any of our builds. Put on one zero, their energies agreed within 0.13 meV per atom in nine of ten, but about one magnetic run in fifty ended in another state."}, "notes": ["A learned potential took the relaxation's first steps, and DFT finished it. No distortion of lower symmetry was looked for, except any that an order of spins or orbitals brings, so the crystal may be unstable against one.", "The hull is built from a list of measured and predicted phases of these elements, in the same method. Most of those were relaxed by a learned potential and then loosely by DFT, which in a few left the potential's cell as it was.", "A label such as P1 counts that element's sites, in the structure's order.", "The formation energy is relative to bcc Na, rhombohedral Sm, black P (measured enthalpies usually start from red P or else from white P, which lies higher) and O₂ molecules.", "Our list of phases has no other structure of this formula, so none was compared.", "Sm is calculated as trivalent, with its 4f electrons held in the core, so their moment and levels are left out. Its PAW file is pslibrary's, regenerated with an added f projector that was set by agreement with VASP.", "Holding 4f in the core leaves false steps in formation energy from one lanthanide to the next. In our tests against measurement, and relative to La₂O₃, the sesquioxides in plain r²SCAN are bound too weakly by 0.4 eV for each Pr, 0.25 for Nd and 0.1 for Sm, and too strongly by up to 0.1 for Tb to Er and 0.2 for Tm. Gd's and Lu's, with 4f in the valence, are 0.15 and 0.2 too weak on that scale. The steps are smaller in alloys. The energy above the hull mostly cancels these steps. A frozen 4f shell overstates the lanthanides' contraction. In our r²SCAN tests against measured cells, insulators' volumes were typically 2% too large with Pr or Nd and 1 to 2% too small with Dy to Tm, against 0.5% too large with Y, La or Lu. Sm's empty 4f level may really lie below the conduction band, and narrow the gap.", "The gap in r²SCAN is usually too narrow, unless a real 4f level lies inside it."], "structure": {"cell": {"a": 7.195, "b": 13.088, "c": 12.145, "beta": 125.75}, "sites": [["Na", "4e", 0.0635, 0.2221, 0.0641], ["Sm", "4e", 0.4626, 0.2181, 0.9765], ["P", "4e", 0.006, 0.6015, 0.2574], ["P", "4e", 0.1147, 0.6149, 0.7356], ["P", "4e", 0.3418, 0.6285, 0.1954], ["P", "4e", 0.4279, 0.0902, 0.6983], ["O", "4e", 0.0747, 0.5132, 0.7896], ["O", "4e", 0.0936, 0.1468, 0.8985], ["O", "4e", 0.0953, 0.6252, 0.1672], ["O", "4e", 0.1913, 0.6085, 0.4059], ["O", "4e", 0.2019, 0.1659, 0.2943], ["O", "4e", 0.2167, 0.6892, 0.849], ["O", "4e", 0.299, 0.5804, 0.7093], ["O", "4e", 0.3237, 0.7113, 0.1052], ["O", "4e", 0.343, 0.1618, 0.5827], ["O", "4e", 0.3498, 0.522, 0.1337], ["O", "4e", 0.3589, 0.11, 0.7906], ["O", "4e", 0.476, 0.1329, 0.1562]], "relaxed_in": "r²SCAN", "before_relaxation": {"source": "a measured one from the Crystallography Open Database", "space_group": "P2_1/c", "cell": {"a": 7.192, "b": 13.091, "c": 12.155, "beta": 125.88}, "sites": [["Na", "4e", 0.065, 0.222, 0.0648], ["Sm", "4e", 0.4633, 0.2181, 0.9763], ["P", "4e", 0.0054, 0.6007, 0.2561], ["P", "4e", 0.1141, 0.6148, 0.736], ["P", "4e", 0.3412, 0.6278, 0.1949], ["P", "4e", 0.4288, 0.0903, 0.6978], ["O", "4e", 0.0739, 0.514, 0.7898], ["O", "4e", 0.0947, 0.1454, 0.8976], ["O", "4e", 0.0953, 0.6243, 0.1669], ["O", "4e", 0.1897, 0.6073, 0.4037], ["O", "4e", 0.2015, 0.1652, 0.2951], ["O", "4e", 0.2153, 0.6896, 0.8481], ["O", "4e", 0.2991, 0.5804, 0.7105], ["O", "4e", 0.3233, 0.7105, 0.1053], ["O", "4e", 0.345, 0.161, 0.5824], ["O", "4e", 0.3514, 0.5216, 0.1343], ["O", "4e", 0.3608, 0.1102, 0.7901], ["O", "4e", 0.4773, 0.1328, 0.1572]]}}, "values": {"formation_energy_eV_per_atom": -2.651, "energy_above_hull_meV_per_atom": 0, "band_gap_eV": 6.53, "gap_is_direct": true, "least_direct_gap_eV": 6.53, "density_g_per_cm3": 3.5, "volume_Å3_per_atom": 12.89, "magnetic_order_without_4f_moments": "none", "dimensions_of_bonding": 3, "is_polar": false, "nearest_neighbours_Å": {"P–O": 1.48, "Na–O": 2.36, "Sm–O": 2.36}, "neighbours": {"Na": "9 O at 2.36 to 3.18 Å [1 more O at 3.34 Å]", "Sm": "8 O at 2.36 to 2.48 Å", "P1, P2, P3 and P4": "4 O at 1.48 to 1.60 Å", "O1, O3, O7 and O10": "2 P at 1.58 to 1.60 Å (131 to 140° apart)", "O2, O4, O5, O8 and O9": "1 P at 1.49 to 1.50 Å, 1 Na at 2.36 to 2.55 Å and 1 Sm at 2.42 to 2.48 Å", "O6 and O11": "1 P at 1.48 to 1.49 Å, 1 Sm at 2.36 to 2.38 Å and 1 Na at 3.00 to 3.18 Å", "O12": "1 P at 1.49 Å, 1 Sm at 2.40 Å and 1 Na at 2.75 Å"}, "shortest_distances_of_other_pairs_Å": {"Na–P": 2.95, "Na–Sm": 3.6}, "lowest_mixture_of_other_formulas": [{"formula": "SmP3O9", "space_group": "C222_1", "share_of_atoms": 0.722, "formation_energy_eV_per_atom": -2.722, "structure_is_from": "the Materials Project"}, {"formula": "NaPO3", "space_group": "P-1", "share_of_atoms": 0.278, "formation_energy_eV_per_atom": -2.407, "structure_is_from": "the Materials Project"}], "energy_above_that_mixture_meV_per_atom": -17}, "measured": ["Measured at an unlisted temperature: a = 7.192 Å, b = 13.091 Å, c = 12.155 Å and β = 125.88° (Zhao et al., Acta Crystallographica E, 2010; COD 2226716). The relaxed volume is 0.1% larger. In the measured cell, the relaxed fractional coordinates put every atom within 0.03 Å of its measured place.", "Measured: volume 12.88 Å³/atom (293 K, diffraction)."], "notes_on_the_results": {"notes": ["Through its 9 O, Na shares faces with 2 Sm, edges with 1 Sm and 3 P, and corners with 4 P. Through its 8 O, Sm shares faces with 2 Na, an edge with 1 Na, and corners with 8 P. Through their 4 O, P1 and P3 each share an edge with 1 Na, and corners with 1 Na, 2 Sm and 2 P (P–O–P 132 to 140°). Through its 4 O, P2 shares corners with 2 Na, 2 Sm and 2 P (P–O–P 131 to 140°). Through its 4 O, P4 shares an edge with 1 Na, and corners with 2 Sm and 2 P (P–O–P 131 to 132°).", "The relaxed crystal is itself among the listed phases, one from the Materials Project, and the Materials Project or the COD lists a sample in its space group.", "No moments survive from a start with parallel spins.", "The band gap is direct, at Γ. The valence bands are as high at a point near k = (0.29, 0, −0.31), to within 0.01 eV. Here k is in the reciprocal axes of the conventional cell."]}, "run_times": {"relaxation_and_ground_state": ["The learned potential PET-OMat, first guess at the structure, which DFT may not use (72 atoms): 13 s on 4 vCPUs (Intel Xeon).", "Our DFT code, r²SCAN single point, 2 runs (72 atoms): 27 s (54 k-points) and 39 s (12 k-points, spin-polarised) on 16 vCPUs (AMD EPYC).", "Our DFT code, r²SCAN relaxation (72 atoms, 12 k-points, 7 steps): 39 s on 16 vCPUs (AMD EPYC).", "Our DFT code, r²SCAN single point with band energies, 2 runs (72 atoms, 12 k-points): 28 s (bands at 22 k-points) and 85 s (bands at 57 k-points) on 16 vCPUs (AMD EPYC).", "Together these used 59 vCPU-minutes."]}}